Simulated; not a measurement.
{"formula": "Sr3Co2IrO9", "space_group": "C2", "property": "Bader charges", "method": {"name": "r²SCAN+U (U = 2.3 eV on Co), with Bader's analysis of the density", "program": "our DFT code", "known_error": "In our tests on over 100 crystals, our DFT code's and VASP's mean charges of an element differed by 0.01 e in the median, and by about 0.3 e at most, in perchlorates, where our DFT code's match a calculation with all the electrons."}, "notes": ["Sites are numbered by element in the order of the structure's list, and are given only where an element's atoms differ by 0.05 e or more.", "A Bader charge is not an oxidation state: in a salt it's usually smaller, and in an alloy it also counts how the atoms share the space.", "Our own script averages the atoms' charges, and gives any maximum of the density on a bond between two like atoms of a non-metal or metalloid to those atoms.", "The values leave out spin–orbit coupling.", "The remaining notes are on the crystal's structure and ground state.", "The magnetic orders were compared without spin–orbit coupling, which is strong on Ir, and can change which is lowest.", "r²SCAN+U can choose the wrong magnetic order, or give one to a crystal that really has none.", "With a U, an order of the d orbitals can distort a crystal far more than it really does."], "caution": "The crystal's structure or ground state is in some doubt; see the notes after the results.", "structure": {"cell": {"a": 9.669, "b": 5.518, "c": 6.781, "beta": 90.81}, "sites": [["Sr", "2a", 0, 0, 0], ["Sr", "4c", 0.1659, 0.4996, 0.3285], ["Co", "4c", 0.1666, 0.5018, 0.8509], ["Ir", "2b", 0, 0.0023, 0.5], ["O", "2a", 0, 0.4862, 0], ["O", "4c", 0.0831, 0.7583, 0.6638], ["O", "4c", 0.0864, 0.2526, 0.6593], ["O", "4c", 0.1597, 0.9996, 0.3349], ["O", "4c", 0.2464, 0.232, 0.0024]], "relaxed_in": "r²SCAN+U (U = 2.3 eV on Co)", "starting_structure": "a calculated one from the Alexandria database"}, "values": {"mean_charges_e": {"Sr": 1.65, "Co": 1.73, "Ir": 2.24, "O": -1.18}, "charges_of_unlike_sites_e": {"O1": -1.26, "O2": -1.15, "O3": -1.17, "O4": -1.16, "O5": -1.21}, "mean_basin_volumes_Å3": {"Sr": 15.7, "Co": 7.3, "Ir": 10.2, "O": 12.1}}, "ground_state": {"method": "r²SCAN+U", "program": "our DFT code", "energy_above_hull_meV_per_atom": 20, "magnetic_order": "antiferromagnetic", "kind_of_order_is_decided_in_this_method": false}, "notes_on_the_results": {"notes": ["The remaining notes are on the crystal's structure and ground state.", "The crystal's relaxation began in space group P-3m1 with 15 atoms in the primitive cell, and didn't keep that symmetry.", "The crystal has moments on Ir, which has no U, and in our tests on such compounds the gap in r²SCAN+U was typically a third of HSE06's."]}, "run_times": {"this_property": ["Our DFT code, r²SCAN+U single point with Bader charges (30 atoms, 120 k-points, spin-polarised): 77 s on 16 vCPUs (AMD EPYC)."]}}